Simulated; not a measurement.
{"formula": "ZrCuP", "space_group": "P-6m2", "property": "electric field gradients and quadrupole couplings", "method": {"name": "r²SCAN", "program": "dft", "known_error": "In our tests on 74 crystals, 83 quadrupole couplings of various elements lay typically 10% from the measured ones, and within 25% four times in five, though small ones can be far off."}, "notes": ["The gradients are for atoms at rest. Vzz is the tensor's principal value of largest size. A coupling is the size of eQVzz/h, for the isotope's tabulated quadrupole moment Q (Stone, IAEA, INDC(NDS)-0833, 2021)."], "caution": "Some of these results are doubtful; see the notes after them.", "structure": {"cell": {"a": 3.798, "c": 3.644}, "sites": [["Zr", "1a", 0, 0, 0], ["Cu", "1d", "1/3", "2/3", 0.5], ["P", "1f", "2/3", "1/3", 0.5]], "relaxed_in": "r²SCAN", "starting_structure": "a calculated one from the Alexandria database"}, "values": {"sites": {"Zr": {"Vzz_1e21_V_per_m2": 1.11, "asymmetry": 0.0, "isotope": "91Zr", "quadrupole_coupling_size_MHz": 4.74, "highest_NQR_line_MHz": 1.42}, "Cu": {"Vzz_1e21_V_per_m2": -2.21, "asymmetry": 0.0, "Vzz_axis": "along c", "isotope": "63Cu", "quadrupole_coupling_size_MHz": 11.8, "highest_NQR_line_MHz": 5.88}, "P": {"Vzz_1e21_V_per_m2": -1.17, "asymmetry": 0.0}}}, "ground_state": {"method": "r²SCAN", "program": "dft", "energy_above_hull_meV_per_atom": 85, "magnetic_order": "none"}, "notes_on_the_results": {"notes": ["By Löwdin's projections, Cu's d orbitals hold 9.65 electrons, and dxy + dx²−y² − (dxz + dyz)/2 − dz² is −0.08, with z along the axis of Vzz. These counts move charge from anions to cations, so they compare only between sites with like neighbours, and to about 0.03 electron. A positive imbalance makes Vzz more positive, but uneven p orbitals, which aren't counted, often outweigh it.", "At Zr and P, a coarser mesh of k-points may change the gradient by up to a quarter, or by 0.04 × 10²¹ V/m² where it is small."]}, "run_times": {"this_property": ["r²SCAN single point with electric field gradients (3 atoms, 26,071 k-points): 18 s on 16 vCPUs (Intel Xeon).", "r²SCAN single point with electric field gradients (3 atoms, 22×22×22 k-mesh): 30 s on 4 vCPUs (Intel Xeon).", "r²SCAN single point (3 atoms, 5,400 k-points): 25 s on 4 vCPUs (Intel Xeon).", "Together these used 8.5 vCPU-minutes."]}}